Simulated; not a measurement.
{"guest": "Br", "face": "CoSi(100)", "about": "Br in place of Si, from the face inwards. That bears on whether it gathers at the face of a growing film of CoSi, or is buried in it. The face was cut from the crystal with a = 4.42 Å, with Co and Si outermost. In r²SCAN+rVV10 a thinner clean slab has a lower magnetic state, which isn't used.", "method": "Plane-wave PAW DFT in VASP 6.6.1, with its usual datasets at 450 eV. rev-vdW-DF2 made the structures, from the proposals of the learned potential PET-MAD. RPBE, BEEF-vdW and r²SCAN+rVV10 are single points on those, with all lengths scaled to each one's own lattice. The face is an ideal one, in a small cell with no other defect, and energies are electronic unless they say otherwise. The slab is Co40Si40, 9.7 Å thick with its lowest 24 atoms held, in a cell of 0.78 nm² by 23.3 Å. Its k-mesh is 3×3 for structures and 4×4 shifted for energies, which are extrapolated from a Gaussian smearing of 0.2 eV, and have a dipole correction. The slab's runs have no spin, and each state was tested for a magnet from one start in rev-vdW-DF2. Against rev-vdW-DF2's, lengths are +0.9% in RPBE, +0.3% in BEEF-vdW, -0.9% in r²SCAN+rVV10. The guest is counted from HBr less ½ H2, in the gas, and the atom that it replaces from solid Si, which needn't be in equilibrium with this compound.", "search": "One Si atom was replaced in each of 4 of its planes. At each site, PET-MAD relaxed 32 starts up to 1.5 Å off the site, and DFT the lowest one or two that stayed within 2.4 Å of it and left the other atoms on theirs. Any structure in which whole planes of the film had slid was set aside, even if lower, since these values are for the unfaulted film. The guest may be lower between the atoms, on top of the face, or where a neighbour has filled the site, none of which is sought here, and nor is any barrier.", "known_errors": ["Our check against measurements, mostly quoted ones, had only lone atoms in pure metals, with no halogen and only two on a lattice site. It added the interstitials' zero-point energies. For the deepest H's energy against the enthalpy of solution in the bulk, in 14 cases (H), rev-vdW-DF2 was off by a mean 0.11 eV (24% of their mean size), and by 21% in the changes between them, which met our mark. The first figure is 42% in RPBE, 52% in BEEF-vdW and 23% in r²SCAN+rVV10. For the face's state against the deepest, beside the enthalpy of segregation, in 15 cases (C, S, Si and H), rev-vdW-DF2 was off by a mean 0.29 eV (23% of their mean size), and by 56% in the changes between them, which missed our mark. The first figure is 25% in RPBE, 25% in BEEF-vdW and 30% in r²SCAN+rVV10. Those on a lattice site were off by 0.70 eV (50%) and 0.75 eV (79%), against measurements that we had marked beforehand as weak.", "In random samples, the differences between a case's states and tops moved by a mean 0.01 eV (1% of their mean size) and at most 0.10 eV, in 174 cases, with two more k-points each way in rev-vdW-DF2. Lone atoms' formation energies then moved by a mean 0.01 eV (1% of their mean size) and at most 0.14 eV, in 171 cases. The Bader charges' grid wasn't tested.", "Our DFT code, a second code with its own datasets, differed on the energies between states and tops by a mean 0.02 eV (1% of their mean size) and at most 0.14 eV, in 122 cases, and in r²SCAN+rVV10 by a mean 0.02 eV (1% of their mean size) and at most 0.15 eV, in 122 cases. It didn't repeat the formation energies.", "On lattice sites, a larger slab moved those differences in rev-vdW-DF2 by a mean 0.11 eV (13% of their mean size) and at most 0.53 eV, in 18 cases, and the formation energies by a mean 0.09 eV (5% of their mean size) and at most 0.59 eV, in 20 cases.", "Between the atoms, a larger slab moved those differences in rev-vdW-DF2 by a mean 0.08 eV (4% of their mean size) and at most 0.37 eV, in 9 cases, and the formation energies by a mean 0.05 eV (4% of their mean size) and at most 0.20 eV, in 9 cases.", "With three times the starts, on the same potential, 1 of 119 states and 1 of 15 tops were new or over 0.05 eV lower."], "sites": [{"site_under_the_outermost_atoms_Å": 0.0, "the_guest_lies": "beside or over the vacancy, rather than in it", "formation_energy_eV": {"rev-vdW-DF2": 0.02, "RPBE": 0.52, "BEEF-vdW": 0.16, "r²SCAN+rVV10": 0.12, "range": "0.50 eV, 244% of their mean size", "signs": "too near zero to tell"}, "energy_over_that_at_4.4_Å_eV": {"rev-vdW-DF2": -5.01, "RPBE": -5.19, "BEEF-vdW": -5.3, "r²SCAN+rVV10": -5.75, "range": "0.74 eV, 14% of their mean size", "signs": "agree"}, "in_rev-vdW-DF2": {"move_off_the_site_Å": 1.54, "height_over_the_clean_face's_outermost_atoms_Å": 1.21, "nearest_neighbours_Å": {"Co": [2.39, 2.48, 2.61]}, "bader_charge_e": -0.38, "largest_move_of_a_film_atom_Å": 0.11, "it_and_its_neighbours_Å": "Br 0.00 0.00 1.21; Co -1.25 -0.08 -0.82; Co 0.12 2.16 0.00; Co 0.10 -2.28 -0.05"}}, {"site_under_the_outermost_atoms_Å": 0.6, "the_guest_lies": "beside or over the vacancy, rather than in it", "formation_energy_eV": {"rev-vdW-DF2": 0.84, "RPBE": 1.28, "BEEF-vdW": 0.97, "r²SCAN+rVV10": 0.96, "range": "0.44 eV, 43% of their mean size", "signs": "agree"}, "energy_over_that_at_4.4_Å_eV": {"rev-vdW-DF2": -4.19, "RPBE": -4.43, "BEEF-vdW": -4.48, "r²SCAN+rVV10": -4.9, "range": "0.71 eV, 16% of their mean size", "signs": "agree"}, "in_rev-vdW-DF2": {"move_off_the_site_Å": 2.03, "height_over_the_clean_face's_outermost_atoms_Å": 1.28, "nearest_neighbours_Å": {"Co": [2.42, 2.81, 2.82], "Si": [2.8]}, "bader_charge_e": -0.41, "largest_move_of_a_film_atom_Å": 0.13, "it_and_its_neighbours_Å": "Br 0.00 0.00 1.28; Co 1.97 -0.51 -0.02; Si -1.68 1.75 -0.12; Co 0.58 1.73 -0.86; Co -2.43 -0.53 -0.04"}}, {"site_under_the_outermost_atoms_Å": 3.0, "the_guest_lies": "in the site", "formation_energy_eV": {"rev-vdW-DF2": 4.64, "RPBE": 5.36, "BEEF-vdW": 5.13, "r²SCAN+rVV10": 5.44, "range": "0.80 eV, 16% of their mean size", "signs": "agree"}, "energy_over_that_at_4.4_Å_eV": {"rev-vdW-DF2": -0.38, "RPBE": -0.34, "BEEF-vdW": -0.32, "r²SCAN+rVV10": -0.43, "range": "0.11 eV, 30% of their mean size", "signs": "agree"}, "in_rev-vdW-DF2": {"move_off_the_site_Å": 0.21, "height_over_the_clean_face's_outermost_atoms_Å": -2.78, "nearest_neighbours_Å": {"Co": [2.28, 2.3, 2.38, 2.46, 2.48, 2.58, 2.66], "Si": [2.78]}, "bader_charge_e": -0.3, "largest_move_of_a_film_atom_Å": 0.44, "it_and_its_neighbours_Å": "Br 0.00 0.00 -2.78; Co -2.17 0.03 -2.08; Co 0.06 0.98 -0.70; Co -0.84 2.21 -2.98; Co -0.82 -2.30 -3.05; Co 2.39 -0.01 -2.11; Co 1.47 -1.38 -4.39; Co 0.13 0.88 -5.29; Si 1.51 -2.25 -2.15"}}, {"site_under_the_outermost_atoms_Å": 4.4, "the_guest_lies": "in the site", "formation_energy_eV": {"rev-vdW-DF2": 5.03, "RPBE": 5.71, "BEEF-vdW": 5.45, "r²SCAN+rVV10": 5.87, "range": "0.84 eV, 15% of their mean size", "signs": "agree"}, "in_rev-vdW-DF2": {"move_off_the_site_Å": 0.06, "height_over_the_clean_face's_outermost_atoms_Å": -4.38, "nearest_neighbours_Å": {"Co": [2.34, 2.34, 2.37, 2.45, 2.49, 2.51, 2.53], "Si": [2.8, 2.81, 2.83, 2.85]}, "bader_charge_e": -0.3, "largest_move_of_a_film_atom_Å": 0.18, "it_and_its_neighbours_Å": "Br 0.00 0.00 -4.38; Co -0.86 -2.17 -4.33; Co -2.17 0.08 -5.25; Co 0.09 -0.86 -6.59; Co 0.10 -0.79 -2.06; Co -0.83 2.35 -4.31; Co 2.36 0.10 -5.24; Co 1.46 1.47 -2.93; Si -2.22 -0.82 -2.88; Si 1.48 -2.23 -5.22; Si -0.81 1.47 -6.66; Si 1.49 2.30 -5.17"}}], "doubts": ["Some of these results are doubtful; see the notes after them."], "notes_on_the_results": {"doubts": ["The clean slab may be a magnet, as its test with spin gave no usable energy."]}, "run_times": ["rev-vdW-DF2 single points on a crystal at several volumes in VASP, 2 runs (2 to 8 atoms): 395 to 525 s each on 16 vCPUs (AMD EPYC).", "RPBE single points on a crystal at several volumes in VASP, 2 runs (2 to 8 atoms): 23 to 93 s each on 16 vCPUs (AMD EPYC).", "BEEF-vdW single points on a crystal at several volumes in VASP, 2 runs (2 to 8 atoms): 395 to 598 s each on 16 vCPUs (AMD EPYC).", "r²SCAN+rVV10 single points on a crystal at several volumes in VASP, 2 runs (2 to 8 atoms): 354 to 367 s each on 16 vCPUs (AMD EPYC).", "a search with the learned potential PET-MAD, 5 runs (80 atoms): 59 to 114 s each on 16 vCPUs (AMD EPYC, Intel Xeon).", "rev-vdW-DF2 relaxation of a slab in VASP, with the learned potential PET-MAD choosing the steps, 8 runs (80 atoms): 978 to 1,999 s each on 16 vCPUs (AMD EPYC, Intel Xeon).", "rev-vdW-DF2 single point on a slab in VASP, with Bader's charges by critic2, 5 runs (80 atoms): 793 to 1,122 s each on 16 vCPUs (AMD EPYC).", "RPBE, BEEF-vdW and r²SCAN+rVV10 single points on a slab in VASP, 5 runs (80 atoms): 2,099 to 4,120 s each on 16 vCPUs (AMD EPYC, Intel Xeon).", "rev-vdW-DF2 test for spin in VASP, 5 runs (80 atoms): 7,568 to 11,016 s each on 16 vCPUs (AMD EPYC, Intel Xeon).", "rev-vdW-DF2 relaxation of a molecule, and its single points in four functionals, in VASP, 2 runs (2 atoms): 132 to 145 s each on 16 vCPUs (AMD EPYC)."]}